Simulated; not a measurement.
{"formula": "MgPtCuZn", "space_group": "I-4m2", "property": "optical response and colour of a metal", "method": {"name": "r²SCAN", "program": "dft", "known_error": "In our tests on 21 metals, its reflectance near 633 nm missed the measured one by 4 percentage points in the median, but by 19 to 28 in copper, TiN and AuAl₂, and in an earlier test by 38 in VN."}, "notes": ["The spectrum is that of independent particles, without local fields or spin–orbit coupling. The free electrons' damping isn't calculated, but taken as 0.1 eV. The transitions between bands are smeared by 0.1 eV, and their lifetimes, which would smooth peaks and dips, are left out.", "A reflectance is a flat surface's at normal incidence, and the colour is that of its mirror reflection in daylight. They and ε are means over polarisations. The film is free-standing and has that mean ε, and the sunlight is AM1.5G. The sphere is far smaller than the wavelength, and a value for a range is a mean over photon energy. The dip is the lowest clear local minimum from 390 to 750 nm, and its place is only rough.", "r²SCAN puts the filled d bands of Cu too high, so any transitions from them begin too low, in a true metal by some tenths of an eV.", "The lowest plasmon is taken as the first energy at which ε₁ rises through zero with an ε₂ under 2, or under 5 if that zero is sharp. The strongest peak of energy loss can lie far higher. Over 8 eV ε₁ often grazes zero, so the plasmon can be many eV wide, and another zero could have counted. Its energy hasn't been tested against measurement."], "structure": {"cell": {"a": 3.928, "c": 7.365}, "sites": [["Mg", "2a", 0, 0, 0], ["Pt", "2c", 0, 0.5, 0.25], ["Cu", "2d", 0, 0.5, 0.75], ["Zn", "2b", 0, 0, 0.5]], "relaxed_in": "r²SCAN", "starting_structure": "a calculated one from the Alexandria database"}, "values": {"unscreened_plasma_energy_of_free_electrons_eV": 7.33, "least_unscreened_plasma_energy_over_polarisations_eV": 6.68, "polarisation_of_plasmon_and_onset": "along c", "lowest_plasmon_eV": 9.7, "interband_onset_eV": null, "reflectance_percent": {"450 nm": 42, "550 nm": 69, "633 nm": 76, "650 nm": 77}, "permittivity_at_633_nm": {"ε1": -14, "ε2": 9.2}, "dip_in_reflectance": {"wavelength_nm": 460, "reflectance_percent": 42}, "interband_ε2": {"0.5 eV": 50, "0.75 eV": 39, "1 eV": 40, "1.25 eV": 20, "1.5 eV": 14, "2 eV": 8.1, "3 eV": 11, "5 eV": 6.1}, "plasmonic_quality_−ε1/ε2_at_633_nm": 1.5, "colour_CIELAB": {"L*": 85, "a*": 1, "b*": 23, "C*": 23}, "sunlight_absorbed_by_an_opaque_piece_percent": 26, "daylight_through_a_10_nm_film_percent": 43, "width_of_hyperbolic_range_eV": 0.0, "absorption_of_a_small_sphere_in_water_um2_per_um3": {"400 to 700 nm": 25, "700 to 1350 nm": 2.7}, "mean_interband_ε2_from_800_to_2500_nm": 32}, "ground_state": {"method": "r²SCAN", "program": "dft", "energy_above_hull_meV_per_atom": 55, "magnetic_order": "none"}, "notes_on_the_results": {"notes": ["The free electrons' plasma energy is 7.33 eV (6.7 across c and 8.5 along c). The plasmon is given for light polarised along c, where the crystal conducts best. That polarisation's ε₁ first rises through zero at 2.68 eV, but with an ε₂ of 7.2 that is too damped to count as a plasmon. The lowest zero that is sharp, or has little loss, is the plasmon at 9.70 eV.", "Up to 8 eV, the mean ε₂ of the transitions between bands has local peaks of 50 at 0.5 eV and 11 at 3.0 eV. For light polarised along c, the ε₂ of the transitions between bands is already over 1 at 0.3 eV, the lowest energy that is looked at, so no onset is given. A clear window, in which it stays under 1 just above the plasmon, is looked for only where the plasmon lies under 5 eV.", "At 633 nm, by axis, ε is −12 + 11i across c and −16 + 5.9i along c. Depending on the polarisation, it reflects 72% across c and 85% along c, a contrast of 14 points by the unrounded values.", "Between 0.5 and 5 eV, a small sphere of it in water absorbs with its most prominent peak at 2.46 eV, where its cross-section for each volume is 42 μm² per μm³ and ε is −3.8 + 4.7i for the polarisation that absorbs most. By 5 eV that cross-section has risen further, to 79. The sphere's plasmon needs ε₁ near −3.5 and a small ε₂.", "From 2.69 eV to 2.94 eV, ε₁ is negative for one polarisation and positive for another. But to count as hyperbolic it has to be larger in size than ε₂ in both, and no such range is 0.05 eV wide. Within that stretch it comes nearest at 2.80 eV, where ε is −1.3 + 9.9i across c and 1.2 + 9.5i along c."]}, "run_times": {"this_property": ["r²SCAN single point with independent-particle optics (4 atoms, 1,024 k-points, 55 bands, k·p interpolation between the k-points): 25 s on 4 vCPUs (AMD EPYC)."]}}